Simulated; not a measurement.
{"property": "core-level binding energies and their shifts (XPS)", "surface": "bare bixbyite In₂O₃(111)", "species": "MoO2Cl2 (dichlorodioxomolybdenum), adsorbed whole. Its Mo is bonded to 1 O of the surface; 1 of its Cl is bonded to 1 In of the surface; 1 of its O is bonded to 1 In of the surface.", "structure_from": "r²SCAN+rVV10 in our DFT code relaxed it, after a search with a learned potential. It's the lowest structure found in which the adsorbate stays whole, but the search also met a lower product of a reaction. In that functional it lies at -1.99 eV from the clean slab and the free adsorbate.", "series": ["Core levels after adsorption of compounds of Mo on bare bixbyite In₂O₃(111), changing the ligands", "Core levels after adsorption of MoO2Cl2 on bare oxides, changing the oxide", "Core levels after adsorption of MoO2Cl2 on bixbyite In₂O₃(111), changing how the surface is ended"], "slab": "The slab was cut from the bulk crystal, with 3 trilayers, of which the lowest is held. Its back is bare and relaxed. Here its cell has 74 O, 48 In, Mo and 2 Cl in all, on 1.78 nm², which makes 0.56 of the added species per nm².", "definition": "A binding energy is the energy that takes one electron out of that atom's core shell, with the other electrons relaxed and the nuclei held, as in the main line of an X-ray photoelectron spectrum (XPS). It counts from the clean face's vacuum level, with the substrate's own lines held where they are on the clean face, as spectra are aligned in practice. A measured spectrum counts from the sample's Fermi level, and so lies several eV lower, so it's the distances between the lines here, the substrate's included, that compare with one. A shift is this line less the other, so that a positive one is a higher binding energy. Its initial-state part is the change in the depth of the shell's Kohn–Sham level without a hole, and its final-state part is the rest, which is negative where the hole is better screened. Satellites, multiplets and vibrations are left out.", "method": "Plane-wave PAW DFT in VASP 6.6.1, in r²SCAN, HSE06 and PBEsol, all on that one structure, with a cutoff of 450 eV, real-space projectors, Gaussian smearing of 0.05 eV, the Γ point, and the Coulomb kernel cut off across the vacuum. The PAW files are O, In_d, Mo_sv and Cl_GW. Each energy is the difference of two self-consistent total energies, with and without the hole (ΔSCF). The hole is spherical and has no spin, and the rest of the core is frozen. The runs have no spin. The electron leaves the slab. Our own classical correction turns the thin slab, with a hole in every cell, into a thick solid with one hole. It treats the hole as a charge in a layered dielectric (after Komsa and Pasquarello, Phys. Rev. Lett. 110, 095505, 2013), whose permittivity is the slab's own answer to a field in r²SCAN. With a hole the bands' fillings are held, with few or no empty bands, so VASP's warnings of too few bands and of their order are expected. The energy is minimised until a step gains under 3 meV, or for at most 16 steps (twice, if those still gain over 30), in PBEsol from the ground state's orbitals, and then in each other functional from the last one's. That aims at the state which grows out of the ground state, though where the hole pulls an empty level down, electrons can drift into it. Charges are Bader's, from critic2, and count the hole's own. They're only a rough guide to a shift, since a hole makes its atom's basin swell, and the border between two atoms of one element moves easily. So a species' gain of Bader electrons overstates what the hole draws from the slab, most of all where its atom is bonded to the surface. A bond here is a distance within about 0.4 Å of the sum of two covalent radii.", "scale": "", "known_errors": "Our lab check was on OH, water and small molecules on oxides, half of them on TiO₂. r²SCAN missed 14 measured shifts between two lines of one element in one sample by 0.30 eV on average, or 11% of their mean size (HSE06 by 0.31 eV and PBEsol by 0.29 eV), and by 1.1 at most, and had the right sign in 14 of the 14 of 0.2 eV or more. It missed 4 distances between lines of unlike elements by 0.34 eV on average, or 0.16% (HSE06 by 0.26 eV and PBEsol by 0.53 eV), and by 0.5 at most. That met our own marks. It had no case like this one, with such a species on this sort of substrate, so these values' errors may be larger. A transition metal's own line in a compound is less sure: r²SCAN missed 6 measured shifts of Ti, Cr, Fe and Co between gases by 0.45 eV on average, or 18% (HSE06 by 0.30 eV). The scale of Mo and In is set in a metallic crystal, and carries over to other materials less well. On such scales r²SCAN's binding energies of gases were off from measurements by -0.1 to +0.1 eV for Sn, -1.2 to -0.3 eV for Ti, -1.1 to -0.3 eV for Cr, +0.3 to +0.4 eV for Fe and +0.2 to +0.9 eV for Co (at most 0.3%), and no other element was tested. A distance between such a line and another element's has that error too, and shifts between like compounds should be surer. On the molecules by which we chose the PAW files, r²SCAN's shifts differed on average from those of all-electron PySCF, whose whole core relaxes, by 0.17 eV for Mo (3%; 4 molecules; 0.04 eV in the final-state part alone), 0.09 eV for Cl (3%; 7 molecules; 0.03 eV in the final-state part alone), 0.03 eV for O (2%; 8 molecules; 0.05 eV in the final-state part alone) and 0.04 eV for In (2%; 3 molecules; 0.08 eV in the final-state part alone). In tests on a few insulators and semiconductors, a line moved by 0.03 eV on average and 0.16 at most with the holes twice as far apart, at the same coverage (21 holes, in PBEsol); by 0.03 eV on average and 0.10 at most with a thicker slab (9 holes, in PBEsol); by 0.01 eV on average and 0.08 at most with a finer k-mesh (15 holes, in PBEsol); by 0.03 eV on average and 0.13 at most with a cutoff of 600 eV and exact projectors (9 holes, in r²SCAN). Between our thin slabs of one compound, the distance of the substrate's own lines from each other varies by up to about 0.4 eV (0.7 in SrTiO₃). No shift of a surface species from a free molecule was checked against measurements, and such a one also has the error of the face's vacuum level. The lines are for this coverage, and include the field of the species in the other cells. In three PBEsol tests outside metals, a quarter of the coverage moved a line by 0.14 to 0.37 eV, or 14 to 27% of the species' change to the vacuum level. A line also depends on its structure: bonds 0.02 Å shorter moved one molecule's Hf 4f by 0.22 eV.", "substrate": {"about": "Its own lines are of a hole on one atom near the clean slab's middle, which is only 4 Å under its outermost atoms, moved by their initial-state shifts to the mean of that element's atoms there.", "binding_energy_eV": {"In 3d5/2": {"r²SCAN": 449.37, "HSE06": 449.38, "PBEsol": 449.3}, "O 1s": {"r²SCAN": 534.94, "HSE06": 534.9, "PBEsol": 535.11}}, "standard_deviation_of_those_atoms'_levels_in_r²SCAN_eV": {"In": 0.1, "O": 0.14}, "electronic_permittivity_in_the_slab's_middle_in_r²SCAN": 4.5, "change_of_the_vacuum_level_from_the_clean_face's_in_r²SCAN_eV": 0.43}, "lines": [{"line": "Mo 3d5/2", "atom": "Mo1", "which_is": "Mo in MoO2Cl2, bonded to 2 O and 2 Cl, and to O of the surface", "atoms_like_it_with_itself": 1, "bond_lengths_ang": {"O": [1.67, 1.74], "Cl": [2.29, 2.54], "surface O": [1.99]}, "height_over_the_clean_face's_outermost_heavy_atom_ang": 1.6, "doubt": "Its energy was slow to settle, probably as electrons drifted into a level that the hole pulls down. So every functional's value may include some or all of that transfer, and a measured line may be split, or lie higher. The functionals differ by over 1 eV, which is far more than usual.", "binding_energy_eV": {"r²SCAN": 237.61, "HSE06": 238.5, "PBEsol": 237.12}, "shifts": [{"from": "free MoO2Cl2's Mo bonded to 2 O and 2 Cl", "eV": {"r²SCAN": -2.0, "HSE06": -1.77, "PBEsol": -2.02}, "initial-state_part_in_r²SCAN_eV": 0.08, "final-state_part_in_r²SCAN_eV": -2.08}], "in_r²SCAN": {"bader_charge_without_and_with_the_hole_e": [2.54, 2.18], "species'_gain_of_bader_electrons_with_the_hole": 0.6, "correction_for_the_hole's_images_already_included_eV": 1.83}}, {"line": "Cl 2p3/2", "atom": "Cl2", "which_is": "Cl in MoO2Cl2, bonded to Mo, and to In of the surface", "atoms_like_it_with_itself": 1, "bond_lengths_ang": {"Mo": [2.54], "surface In": [2.59]}, "height_over_the_clean_face's_outermost_heavy_atom_ang": 1.2, "binding_energy_eV": {"r²SCAN": 204.54, "HSE06": 204.6, "PBEsol": 204.5}, "shifts": [{"from": "free MoO2Cl2's Cl bonded to Mo", "eV": {"r²SCAN": -2.01, "HSE06": -1.99, "PBEsol": -2.07}, "initial-state_part_in_r²SCAN_eV": -0.58, "final-state_part_in_r²SCAN_eV": -1.43}], "in_r²SCAN": {"bader_charge_without_and_with_the_hole_e": [-0.61, 0.04], "species'_gain_of_bader_electrons_with_the_hole": 0.23, "correction_for_the_hole's_images_already_included_eV": 1.91}}, {"line": "O 1s", "atom": "O3", "which_is": "O in MoO2Cl2, bonded to Mo, and to In of the surface", "atoms_like_it_with_itself": 1, "bond_lengths_ang": {"Mo": [1.74], "surface In": [2.31]}, "height_over_the_clean_face's_outermost_heavy_atom_ang": 1.2, "doubt": "Its energy was slow to settle, probably as electrons drifted into a level that the hole pulls down. So every functional's value may include some or all of that transfer, and a measured line may be split, or lie higher. ", "binding_energy_eV": {"r²SCAN": 536.44, "HSE06": 536.54, "PBEsol": 536.47}, "shifts": [{"from": "the substrate's own line", "eV": {"r²SCAN": 1.5, "HSE06": 1.63, "PBEsol": 1.36}, "initial-state_part_in_r²SCAN_eV": 1.41, "final-state_part_in_r²SCAN_eV": 0.09}, {"from": "free MoO2Cl2's O bonded to Mo", "eV": {"r²SCAN": -1.95, "HSE06": -1.91, "PBEsol": -2.0}, "initial-state_part_in_r²SCAN_eV": -0.42, "final-state_part_in_r²SCAN_eV": -1.53}], "in_r²SCAN": {"bader_charge_without_and_with_the_hole_e": [-0.92, -0.62], "species'_gain_of_bader_electrons_with_the_hole": 0.34, "correction_for_the_hole's_images_already_included_eV": 1.93}}, {"line": "Cl 2p3/2", "atom": "Cl4", "which_is": "Cl in MoO2Cl2, bonded to Mo", "atoms_like_it_with_itself": 1, "bond_lengths_ang": {"Mo": [2.29]}, "height_over_the_clean_face's_outermost_heavy_atom_ang": 3.7, "doubt": "Its energy was slow to settle, probably as electrons drifted into a level that the hole pulls down. So every functional's value may include some or all of that transfer, and a measured line may be split, or lie higher. ", "binding_energy_eV": {"r²SCAN": 204.23, "HSE06": 204.35, "PBEsol": 204.25}, "shifts": [{"from": "free MoO2Cl2's Cl bonded to Mo", "eV": {"r²SCAN": -2.31, "HSE06": -2.24, "PBEsol": -2.32}, "initial-state_part_in_r²SCAN_eV": -0.95, "final-state_part_in_r²SCAN_eV": -1.36}], "in_r²SCAN": {"bader_charge_without_and_with_the_hole_e": [-0.48, 0.12], "species'_gain_of_bader_electrons_with_the_hole": 0.33, "correction_for_the_hole's_images_already_included_eV": 2.1}}, {"line": "O 1s", "atom": "O5", "which_is": "O in MoO2Cl2, bonded to Mo", "atoms_like_it_with_itself": 1, "bond_lengths_ang": {"Mo": [1.67]}, "height_over_the_clean_face's_outermost_heavy_atom_ang": 2.1, "doubt": "Its energy was slow to settle, probably as electrons drifted into a level that the hole pulls down. So every functional's value may include some or all of that transfer, and a measured line may be split, or lie higher. ", "binding_energy_eV": {"r²SCAN": 536.58, "HSE06": 536.73, "PBEsol": 536.58}, "shifts": [{"from": "the substrate's own line", "eV": {"r²SCAN": 1.64, "HSE06": 1.82, "PBEsol": 1.47}, "initial-state_part_in_r²SCAN_eV": 1.59, "final-state_part_in_r²SCAN_eV": 0.05}, {"from": "free MoO2Cl2's O bonded to Mo", "eV": {"r²SCAN": -1.81, "HSE06": -1.71, "PBEsol": -1.89}, "initial-state_part_in_r²SCAN_eV": -0.24, "final-state_part_in_r²SCAN_eV": -1.57}], "in_r²SCAN": {"bader_charge_without_and_with_the_hole_e": [-0.72, -0.49], "species'_gain_of_bader_electrons_with_the_hole": 0.36, "correction_for_the_hole's_images_already_included_eV": 1.94}}, {"line": "In 3d5/2", "atom": "In6", "which_is": "surface In bonded to 5 O, and to Cl of the species", "atoms_like_it_with_itself": 1, "bond_lengths_ang": {"O": [2.09, 2.15, 2.17, 2.2, 2.27], "species Cl": [2.59]}, "height_over_the_clean_face's_outermost_heavy_atom_ang": -1.3, "binding_energy_eV": {"r²SCAN": 449.9, "HSE06": 449.93, "PBEsol": 449.78}, "shifts": [{"from": "the substrate's own line", "eV": {"r²SCAN": 0.53, "HSE06": 0.55, "PBEsol": 0.48}, "initial-state_part_in_r²SCAN_eV": 0.5, "final-state_part_in_r²SCAN_eV": 0.03}], "in_r²SCAN": {"bader_charge_without_and_with_the_hole_e": [1.9, 2.32], "correction_for_the_hole's_images_already_included_eV": 1.72}}, {"line": "O 1s", "atom": "O7", "which_is": "surface O bonded to 3 In, and to Mo of the species", "atoms_like_it_with_itself": 1, "bond_lengths_ang": {"In": [2.25, 2.25, 2.27], "species Mo": [1.99]}, "height_over_the_clean_face's_outermost_heavy_atom_ang": -0.3, "binding_energy_eV": {"r²SCAN": 536.01, "HSE06": 536.01, "PBEsol": 536.12}, "shifts": [{"from": "the substrate's own line", "eV": {"r²SCAN": 1.07, "HSE06": 1.11, "PBEsol": 1.01}, "initial-state_part_in_r²SCAN_eV": 0.95, "final-state_part_in_r²SCAN_eV": 0.12}], "in_r²SCAN": {"bader_charge_without_and_with_the_hole_e": [-1.22, -0.8], "correction_for_the_hole's_images_already_included_eV": 1.85}}, {"line": "In 3d5/2", "atom": "In8", "which_is": "surface In bonded to 5 O, and to O of the species", "atoms_like_it_with_itself": 1, "bond_lengths_ang": {"O": [2.1, 2.15, 2.15, 2.25, 2.25], "species O": [2.31]}, "height_over_the_clean_face's_outermost_heavy_atom_ang": -1.1, "binding_energy_eV": {"r²SCAN": 449.9, "HSE06": 449.94, "PBEsol": 449.78}, "shifts": [{"from": "the substrate's own line", "eV": {"r²SCAN": 0.53, "HSE06": 0.55, "PBEsol": 0.48}, "initial-state_part_in_r²SCAN_eV": 0.47, "final-state_part_in_r²SCAN_eV": 0.06}], "in_r²SCAN": {"bader_charge_without_and_with_the_hole_e": [1.94, 2.37], "correction_for_the_hole's_images_already_included_eV": 1.73}}], "agreement_of_the_functionals": {"shifts_whose_sign_they_agree_on": 10, "shifts_whose_sign_they_disagree_on": 0, "their_mean_span": "0.15 eV, or 10% of the shifts' mean size"}, "clean_face's_top_atoms'_binding_energies_in_r²SCAN_eV": ["O bonded to 3 In, 0.0 Å deep: 534.11", "In bonded to 6 O, 0.8 Å deep: 448.85", "In bonded to 6 O, 1.1 Å deep: 449.18", "In bonded to 5 O, 0.9 Å deep: 449.55", "O bonded to 4 In, 1.8 Å deep: 534.76", "O bonded to 3 In, 0.4 Å deep: 534.51", "O bonded to 3 In, 0.5 Å deep: 534.94"], "structure": {"about": "In Å, with z along the outward normal. The atoms with lines are numbered, and the rest of the species and the slab's nearest atoms follow.", "cell_ang": [[14.324, 0.0, 0.0], [-7.162, 12.405, 0.0], [0.0, 0.0, 22.0]], "atoms": ["Mo1 0.00 0.00 0.00", "Cl2 -0.94 -2.33 -0.39", "O3 1.61 0.49 -0.41", "Cl4 0.39 -0.93 2.05", "O5 -0.88 1.34 0.46", "In6 -0.39 -2.02 -2.90", "O7 -0.50 0.03 -1.93", "In8 1.45 0.89 -2.68", "O -0.52 -4.09 -3.13", "O 3.36 1.52 -3.27", "O 1.06 0.87 -4.79", "O -2.40 -1.47 -3.44", "O 1.24 2.97 -2.15", "O -0.17 -2.06 -5.05", "O 1.70 -1.33 -2.95", "In -2.49 0.65 -2.76", "O -2.08 2.61 -2.05", "In 2.96 1.96 -5.38", "In -2.17 -1.27 -5.58", "In 3.23 3.70 -2.48", "In -0.64 -4.17 -5.44", "In 1.69 -1.14 -5.44", "O -1.84 0.78 -4.96", "O -4.06 -0.25 -1.61"]}, "run_times": ["the ground state of a slab in VASP, in PBEsol and then r²SCAN and then HSE06, with its answer to a field (125 atoms): 3,708 s on 16 vCPUs (Intel Xeon).", "a core hole of a slab in VASP, in PBEsol and then r²SCAN and then HSE06, 8 runs (125 atoms): 2,889 to 4,859 s each on 16 vCPUs (AMD EPYC, Intel Xeon)."]}